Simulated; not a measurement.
{"reaction": "GaMe2(NHiPr) → GaMe2(NH2) + propene", "what": "Loss of an alkene from NHiPr in (isopropylamido)dimethylgallium, in the gas", "ligands": {"Me": "methyl", "NHiPr": "isopropylamido", "NH2": "amido"}, "about": "Each species is calculated as one uncharged molecule in vacuum, in its lowest form found, whatever its form in a real solid, liquid or vapour. Molecules are chosen to fill series, and some have never been made.", "series": ["Loss of an alkene from NHiPr in MMe2(NHiPr), in the gas", "Loss of an alkene from X in GaMe2X, in the gas"], "method": {"program": "The DFT code, in Gaussian basis sets, with all electrons and scalar relativity (X2C).", "structures": "Shapes, conformers and spins were searched with the learned potential OrbMol-v2. The lowest few of each spin were then relaxed in PBE0-D3(BJ), which also gave the harmonic vibrations. That used x2c-TZVPPall on C and H, and the energies' basis on other atoms.", "energies": "Single points on those structures, each with a search for lower electronic states, in x2c-TZVPPall (quadruple zeta from K on) with added diffuse functions, and with no counterpoise correction. Open shells are unrestricted, and so is a singlet where that lowers it. Each species has the spin that is lowest in ωB97M-V, which is the main method. ωB97M(2) is a double hybrid.", "CCSD(T)": "On restricted Hartree–Fock orbitals, in x2c-TZVPPall, plus MP2's change on going to x2c-QZVPPall with added diffuse functions. Hf to Hg instead have cc-pwCVTZ-PP and cc-pwCVQZ-PP, with core potentials. The valence is correlated, with any shells just under it, and the rest is frozen. It isn't extrapolated to a complete basis.", "thermal_terms": "An ideal gas at 1 bar, of rigid rotors with PBE0-D3(BJ)'s unscaled harmonic vibrations. The entropy of modes under about 100 cm⁻¹ is damped by Grimme's formula. Only one conformer counts, so entropies and free energies of floppy molecules are rough. All the methods share these terms, and the spin–orbit shift.", "charges_and_bond_orders": "Intrinsic charges and spin populations come from the DFT code's own form of intrinsic atomic orbitals, and bond orders are Wiberg–Mayer indices in similar orbitals.", "spin_orbit_coupling": "Only degenerate radicals' first-order lowering is counted, from their PBE0 orbitals, or for a free atom from the DFT code's built-in PBE atom."}, "check_against_measurements": "This kind of step is unchecked, as the check had no such case. On 16 measured enthalpies of reductive elimination (of H2, CH4, SiH4 or a halogen, mostly from groups 13 and 14), ωB97M-V is off by a mean of 11 kJ/mol (3.7%), and passes the marks that were set beforehand.", "check_of_the_search": "Of 139 random reactions that were searched again, with 2.5 times the effort and other random starts, 0 of 263 species and 2 of 32 saddles came out over 4 kJ/mol lower. The largest fall in a barrier was 41 kJ/mol (13%). The reaction enthalpies moved by a mean of 0.1 kJ/mol (0.04%). That leaves out 1 whose repeat hadn't ended.", "products_less_reactants": {"enthalpy_at_298_K_kJ_per_mol": {"ωB97M-V": 65.0, "PBE0-D3(BJ)": 75.8, "r²SCAN-D4": 68.3, "ωB97M(2)": 68.7, "CCSD(T)": 65.4}, "agreement": "The 5 values agree on its sign. They span 11 kJ/mol, or 17% of ωB97M-V's.", "its_parts_kJ_per_mol": {"ωB97M-V electronic energy": 76.0, "spin–orbit shift": 0.0, "PBE0-D3(BJ) zero-point energy": -14.0, "heating to 298 K": 3.0}, "PBE0-D3(BJ)_entropy_at_298_K_J_per_mol_K": 180, "ωB97M-V_Gibbs_energy_at_1_bar_kJ_per_mol": {"298 K": 11, "500 K": -27, "700 K": -66}, "D3(BJ)_dispersion's_part_of_PBE0's_value_kJ_per_mol": 11.6}, "barrier": {"path": "One step, in the reactant's spin, in which a hydrogen moves from the alkyl group's second carbon to the ligand's donor atom, whose bond to that group breaks. No other mechanism was searched, and one may be faster.", "search": "It's the lowest found in 24 tries with the learned potential OrbMol-v2, refined in PBE0-D3(BJ). Only the potential's own saddle, which lies close by, was followed downhill to both sides.", "check_against_measurements": "This kind of step is unchecked, as the check had no such case. A check on 9 measured activation energies (of β-hydride elimination from alkyls of B, Al and Ga, and of the decay of SiH4, Si2H6 and GeH4) missed its marks, as only 5 gave a saddle in PBE0. With ωB97M-V added for such saddles, 9 of the same cases give one, and ωB97M-V is off by a mean of 10 kJ/mol (6.3%), and most on Si2H6, whose saddle lies under its products. Its changes between like molecules are 83% off, and too few are clear for a verdict.", "from_the_separate_reactants_to_the_saddle_without_tunnelling": {"enthalpy_at_298_K_kJ_per_mol": {"ωB97M-V": 294.4, "PBE0-D3(BJ)": 285.0, "r²SCAN-D4": 281.2, "ωB97M(2)": 299.8, "CCSD(T)": 298.6}, "agreement": "The 5 values agree on its sign. They span 19 kJ/mol, or 6% of ωB97M-V's.", "its_parts_kJ_per_mol": {"ωB97M-V electronic energy": 312.7, "spin–orbit shift": 0.0, "PBE0-D3(BJ) zero-point energy": -17.8, "heating to 298 K": -0.5}, "PBE0-D3(BJ)_entropy_at_298_K_J_per_mol_K": 0, "ωB97M-V_Gibbs_energy_at_1_bar_kJ_per_mol": {"298 K": 294, "500 K": 294, "700 K": 293}, "D3(BJ)_dispersion's_part_of_PBE0's_value_kJ_per_mol": -3.7}, "saddle_in_PBE0-D3(BJ)": {"imaginary_wavenumber_cm⁻¹": 1285, "breaking": [{"bond": "C–H", "length_Å": 1.663, "order": 0.33}, {"bond": "N–C", "length_Å": 1.557, "order": 0.86}], "forming": [{"bond": "N–H", "length_Å": 1.171, "order": 0.54}], "moving_hydrogen's_intrinsic_charge_e": 0.28, "centre's_intrinsic_charge_e": 0.97, "atoms_Å": "Ga 0.000 0.000 0.000; C -1.186 -1.315 0.801; H -1.609 -1.952 0.022; H -2.004 -0.858 1.357; H -0.613 -1.962 1.468; C -0.233 1.925 -0.214; H -0.774 2.356 0.630; H 0.727 2.431 -0.321; H -0.819 2.121 -1.116; C 2.453 0.018 1.599; C 2.920 -0.392 0.219; C 3.613 -1.713 0.204; N 1.664 -0.763 -0.624; H 1.778 0.886 1.589; H 1.955 -0.826 2.088; H 3.305 0.294 2.221; H 3.404 0.453 -0.286; H 4.363 -1.815 -0.581; H 4.009 -2.034 1.168; H 2.072 -1.839 -0.406; H 1.876 -0.590 -1.602"}}, "rates": {"method": "Transition-state theory for this one path, with no tunnelling or recrossing. It's capped where the step or its reverse would outrun the collisions of hard spheres 5 Å across. It's the forward rate alone, in the high-pressure limit, so a small molecule at a reactor's pressure can be far slower, and a surface far faster. The rates aren't checked against measurements, and an error of 10 kJ/mol changes one 8-fold at 300 °C. The methods share their entropies, whose error can be tenfold too, and isn't in the spread.", "200 °C": {"log10_of_the_rate_per_s": {"ωB97M-V": -19.5, "PBE0-D3(BJ)": -18.4, "r²SCAN-D4": -18.0, "ωB97M(2)": -20.1, "CCSD(T)": -19.9}, "spread_across_methods_in_powers_of_ten": 2.1, "in_ωB97M-V": {"set_by": "the saddle", "ΔH_kJ_per_mol": 294, "log10_of_the_prefactor_of_exp(−ΔH/RT)_per_s": 13.0}}, "300 °C": {"log10_of_the_rate_per_s": {"ωB97M-V": -13.7, "PBE0-D3(BJ)": -12.8, "r²SCAN-D4": -12.5, "ωB97M(2)": -14.2, "CCSD(T)": -14.1}, "spread_across_methods_in_powers_of_ten": 1.7, "in_ωB97M-V": {"set_by": "the saddle", "ΔH_kJ_per_mol": 294, "log10_of_the_prefactor_of_exp(−ΔH/RT)_per_s": 13.1}}, "400 °C": {"log10_of_the_rate_per_s": {"ωB97M-V": -9.6, "PBE0-D3(BJ)": -8.9, "r²SCAN-D4": -8.6, "ωB97M(2)": -10.0, "CCSD(T)": -10.0}, "spread_across_methods_in_powers_of_ten": 1.4, "in_ωB97M-V": {"set_by": "the saddle", "ΔH_kJ_per_mol": 294, "log10_of_the_prefactor_of_exp(−ΔH/RT)_per_s": 13.2}}}, "species": [{"species": "GaMe2(NHiPr)", "name": "(isopropylamido)dimethylgallium", "formula": "C5H14GaN", "spin": "singlet", "starts_relaxed": {"by the learned potential": 32, "by DFT, until clearly higher": 3}, "in_PBE0-D3(BJ)": {"bonds_to_the_centre": [{"ligand": "Me", "count": 2, "distances_Å": {"Ga–C": 1.954}, "bond_order": 0.89, "relaxed_force_constant_N_per_m": 236, "ligand's_intrinsic_charge_e": -0.3}, {"ligand": "NHiPr", "count": 1, "distances_Å": {"Ga–N": 1.818}, "bond_order": 1.04, "relaxed_force_constant_N_per_m": 357, "ligand's_intrinsic_charge_e": -0.3}], "angles_degrees": {"C–Ga–C": [127], "C–Ga–N": [116, 117]}, "centre's_charge_e": {"intrinsic": 0.91, "Bader": 1.41}, "dipole_moment_D": 0.05, "highest_filled_level_eV": -6.41, "orbital_gap_eV": 6.04, "zero_point_energy_kJ_per_mol": 477.5, "entropy_at_298_K_J_per_mol_K": 445, "strongest_harmonic_infrared_bands_[cm⁻¹,km/mol]": [[496, 72], [772, 68], [1201, 94], [3112, 66], [3128, 76]], "atoms_Å": "Ga 0.000 0.000 0.000; C -0.995 0.551 -1.589; H -1.752 1.293 -1.330; H -1.516 -0.304 -2.027; H -0.339 0.977 -2.349; C -0.728 -0.709 1.672; H -0.316 -1.699 1.878; H -0.459 -0.062 2.510; H -1.815 -0.790 1.639; C 3.705 -1.299 0.495; C 2.777 -0.178 0.946; C 3.578 1.043 1.383; N 1.809 0.159 -0.076; H 3.131 -2.184 0.217; H 4.282 -0.984 -0.380; H 4.413 -1.574 1.280; H 2.213 -0.538 1.813; H 4.285 0.795 2.179; H 4.150 1.442 0.540; H 2.913 1.830 1.740; H 2.242 0.516 -0.915"}}, {"species": "GaMe2(NH2)", "name": "amidodimethylgallium", "formula": "C2H8GaN", "spin": "singlet", "starts_relaxed": {"by the learned potential": 24, "by DFT, until clearly higher": 1}, "in_PBE0-D3(BJ)": {"bonds_to_the_centre": [{"ligand": "Me", "count": 2, "distances_Å": {"Ga–C": 1.954}, "bond_order": 0.88, "relaxed_force_constant_N_per_m": 236, "ligand's_intrinsic_charge_e": -0.31}, {"ligand": "NH2", "count": 1, "distances_Å": {"Ga–N": 1.816}, "bond_order": 1.05, "relaxed_force_constant_N_per_m": 359, "ligand's_intrinsic_charge_e": -0.34}], "angles_degrees": {"C–Ga–C": [127], "C–Ga–N": [116]}, "centre's_charge_e": {"intrinsic": 0.95, "Bader": 1.42}, "dipole_moment_D": 0.13, "highest_filled_level_eV": -7.02, "orbital_gap_eV": 6.63, "zero_point_energy_kJ_per_mol": 254.1, "entropy_at_298_K_J_per_mol_K": 360, "strongest_harmonic_infrared_bands_[cm⁻¹,km/mol]": [[271, 141], [599, 38], [688, 83], [766, 77], [776, 52]], "atoms_Å": "Ga 0.000 0.000 0.000; C -0.035 -1.938 0.251; H 0.243 -2.183 1.279; H -1.029 -2.348 0.070; H 0.675 -2.435 -0.411; C -1.507 1.236 0.142; H -1.174 2.244 0.392; H -2.037 1.286 -0.813; H -2.223 0.906 0.896; N 1.611 0.731 -0.411; H 2.460 0.205 -0.531; H 1.768 1.714 -0.547"}}, {"species": "propene", "name": "propene", "formula": "C3H6", "smiles": "C=CC", "spin": "singlet"}], "run_times": ["search over shapes, conformers and spins, with the learned potential OrbMol-v2, 3 runs (9 to 21 atoms): 18 to 151 s each on 4 vCPUs (AMD EPYC).", "PBE0-D3(BJ) relaxations and vibrations, in the DFT code (21 atoms): 105 s on 8 vCPUs (AMD EPYC).", "single points in four functionals, with PBE0's charges and bond orders, in the DFT code, 2 runs (21 atoms): 89 to 129 s each on 8 vCPUs (AMD EPYC).", "PBE0-D3(BJ) relaxations and vibrations, in the DFT code, 2 runs (9 to 12 atoms): 12 to 56 s each on 4 vCPUs (AMD EPYC).", "single points in four functionals, with PBE0's charges and bond orders, in the DFT code, 2 runs (9 to 12 atoms): 27 to 65 s each on 4 vCPUs (AMD EPYC).", "CCSD(T) in a triple-zeta basis, and MP2 in a quadruple-zeta one, in the DFT code, 3 runs (12 to 21 atoms): 15 to 430 s each on 16 vCPUs (AMD EPYC).", "CCSD(T) in a triple-zeta basis, and MP2 in a quadruple-zeta one, in the DFT code (9 atoms): 7 s on 8 vCPUs (AMD EPYC).", "search for the saddle point, with the learned potential OrbMol-v2 (21 atoms): 440 s on 4 vCPUs (AMD EPYC).", "PBE0-D3(BJ) saddle search and vibrations, in the DFT code (21 atoms): 142 s on 8 vCPUs (AMD EPYC)."]}